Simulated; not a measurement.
{"formula": "Mn6Ga2N", "space_group": "P4/mmm", "property": "plasma frequency and Fermi velocity", "method": {"name": "r²SCAN", "program": "The DFT code and BoltzTraP2 26.3.1", "known_error": "In our tests on 28 metals, its plasma frequencies missed the measured ones by 13% in the median and were mostly too high, most of all in the magnets Fe and FeSn, at 1.7 and 2.6 times the measured."}, "notes": ["BoltzTraP2 interpolated the bands from 168 irreducible k-points. The sums over the Fermi surface are at 300 K, without spin–orbit coupling. The plasma frequency is Drude's, unscreened. All electrons are taken to have one mean free path λ, which isn't calculated. Correlations that make electrons heavier are left out.", "These are the figures of the magnetic order that is given, and can change much with that order.", "The remaining notes are on the crystal's structure and ground state.", "r²SCAN can give a metal moments that are too large, or that the real one lacks, and can choose the wrong order.", "r²SCAN's large moments on Mn made several metals' volumes over 5% too large in our tests."], "values": {"plasma_frequency_eV": 3.93, "rms_fermi_velocity_1e5_m_per_s": 3.63, "resistivity_times_mean_free_path_1e-16_ohm_m2": 12.8, "lowest_plasma_frequency_eV": 3.53, "highest_plasma_frequency_eV": 4.12, "resistivity_times_mean_free_path_along_best_axis_1e-16_ohm_m2": 11.9, "resistivity_times_mean_free_path_along_worst_axis_1e-16_ohm_m2": 15.1, "spin_polarisation_of_current_percent": -4}, "structure": {"cell": {"a": 3.992, "c": 7.694}, "sites": [["Mn", "2e", 0, 0.5, 0.5], ["Mn", "2f", 0, 0.5, 0], ["Mn", "2g", 0, 0, 0.2588], ["Ga", "2h", 0.5, 0.5, 0.2608], ["N", "1a", 0, 0, 0]], "relaxed_in": "r²SCAN", "starting_structure": "a calculated one, made by putting other elements into a structure from the Materials Project or the Crystallography Open Database and relaxing it with the learned potential PET-OMat"}, "ground_state": {"method": "r²SCAN", "program": "dft", "energy_above_hull_meV_per_atom": 17, "magnetic_order": "ferrimagnetic"}, "notes_on_the_results": {"notes": ["The plasma frequency is 4.12 eV in the ab plane and 3.53 along c, with a root mean square of 3.93.", "The resistivity times λ is 11.9 × 10⁻¹⁶ Ω m² in the ab plane and 15.1 along c, with a harmonic mean of 12.8.", "The mean plasma frequency is 2.73 eV for the majority spin and 2.83 eV for the minority spin, which add in squares. In these sums the two spins have 0.29 and 0.32 states per eV and atom, with root-mean-square velocities of 3.63 and 3.63 × 10⁵ m/s. With one relaxation time, the current's spin polarisation is 4%, in favour of the minority spin."]}, "run_times": {"this_property": ["r²SCAN single point with band energies, 3 runs (9 atoms, 784 k-points, spin-polarised): from 12 s (bands at 168 k-points) to 21 s (bands at 320 k-points) on 16 vCPUs (AMD EPYC), summing to 47 s.", "BoltzTraP2, band interpolation and Boltzmann transport, 2 runs (9 atoms, 14 bands): 8 s (72 irreducible k-points) and 9 s (168 irreducible k-points) on 4 vCPUs (AMD EPYC).", "Together these used 14 vCPU-minutes."]}}